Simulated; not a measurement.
{"formula": "PbTe", "space_group": "Fm-3m", "property": "the electronic and static permittivities, Born charges and optical vibrations at Γ", "method": {"name": "the dielectric response, starting from the crystal as relaxed in PBEsol", "program": "our DFT code", "run_in": "PBEsol", "as_run": ["Our DFT code calculated the response to a field and the vibrations at Γ by perturbation theory in PBEsol, for the relaxed crystal."], "by_quantity": ["birefringence: PBEsol, of the electrons alone, at long wavelengths; in size", "refractive index: PBEsol, of the electrons alone, at long wavelengths"], "in_general": "Perturbation theory gives the electronic permittivity and, except in most magnets, the Born charges. Where it can't take the ground state's functional, another stands in. Harmonic vibrations give the ions' part. Against measurements, r²SCAN's electronic permittivity was typically 5% off (HSE06's 2%), at worst 31% high or 66% low, and the top frequency 3%. Across 120 crystals, r²SCAN's static permittivity was typically 4% off below 20, and 21% above. Our DFT code gives the electrons' response and force constants. A repeat uses VASP. Our own scripts take slopes where runs give only forces or Berry phases, impose symmetry and sum rules, find the modes, and apply Gonze and Lee's formulas."}, "notes": ["Our DFT code calculated the response to a field and the vibrations at Γ by perturbation theory in PBEsol, for the relaxed crystal."], "caution": "Some of these results are doubtful; see the notes after them.", "values": {"electronic_permittivity": 30.36, "static_permittivity": 192.9, "refractive_index": 5.51, "birefringence": 0, "lowest_optical_vibration_at_Γ_in_cm⁻¹": 45, "highest_vibration_at_Γ_without_the_longitudinal_shift_in_cm⁻¹": 45, "highest_vibration_at_Γ_with_the_longitudinal_shift_in_cm⁻¹": 112}, "structure": {"cell": {"a": 6.442}, "sites": [["Pb", "4a", 0, 0, 0], ["Te", "4b", 0.5, 0.5, 0.5]], "relaxed_in": "PBEsol", "starting_structure": "a measured one from the Crystallography Open Database"}, "notes_on_the_results": {"notes": ["Electronic permittivity ε∞, with the ions held: 30.36. Well below the gap and above the vibrations, the mean gives a refractive index of 5.510. In PBEsol, whose gaps are usually too narrow, the least direct gap is only 0.65 eV, and spin–orbit coupling is left out, so the index and the figures that follow from it may be far off.", "Born charges in e, as means over directions: Pb +5.89, Te −5.89.", "Static permittivity, with the ions free and the cell held: 193. The ions' part comes from the vibration at 45 cm⁻¹, whose kinetic energy is 62% Te and 38% Pb.", "Optical vibrations at Γ, without the longitudinal shift, in cm⁻¹: 45* (×3). Those marked * are infrared-active. With the field that a long polar wave brings, the highest frequency in any direction is 112 cm⁻¹."], "on_the_method": {"caveats": ["In PBEsol, whose gaps are usually too narrow, the least direct gap is only 0.65 eV, and spin–orbit coupling is left out, so the index and the figures that follow from it may be far off."]}}, "run_times": {"this_calculation": ["Our DFT code, PBEsol DFPT Γ-point phonons, permittivity and Born charges with their ground state (2 atoms, 8×8×8 k-mesh, 12×12×12 k-mesh for the field's response in a reduced basis): 95 s on 4 vCPUs (Intel Xeon).", "Our DFT code, PBEsol DFPT Γ-point phonons with their ground state (2 atoms, 13×13×13 k-mesh): 45 s on 4 vCPUs (Intel Xeon).", "Together these used 9.3 vCPU-minutes."]}}